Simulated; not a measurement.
{"property": "how strain changes a hop's barrier", "host": "zinc-blende ZnSe", "formula": "ZnSe", "defect": "an interstitial W", "symbol": "W_i", "method": "Plane-wave PAW DFT, in a supercell of 256 sites with one k-point away from Γ, Gaussian smearing of 0.01 eV and no symmetry, at 0 K and without vibrations, dispersion or spin–orbit coupling. The starts are the lowest form and the highest saddle of the lowest path for long-range travel that a search with elastic bands had found in r²SCAN, without strain and with an older build. r²SCAN relaxed the atoms to 0.005 eV/Å without strain, and to 0.01 at each strain of the series. The saddle, to twice those forces, came from a minimum-mode search that tested its curvature and order once but not its ends, and was mostly followed by relaxations across that mode and our own Newton steps along it. HSE06 and PBEsol each moved the atoms again, without strain. Each method has its own lattice and elastic constants, and its cutoff's middle is 450 eV in r²SCAN, 390 eV in HSE06 and 390 eV in PBEsol. Each relaxed cell was searched for lower electronic states, with an open shell's net spin held. A strained one starts from the unstrained structure and magnetic order, so another form may come lower under strain. Dipoles come from the stress less the perfect supercell's, averaged over the defect's own symmetry. Charged formation energies have Kumagai and Oba's correction, with r²SCAN's static permittivity and its slope in the strain. Their dipoles take the band edge's own slope, in place of the program's estimated offset. A barrier is a plain difference of energies.", "known_error": "This kind missed its check against measurements. The main methods missed five measured migration volumes, all small, by 93% of their mean size on average. Only one was in a host with a gap, germanium, where r²SCAN has the right sign but over twice the size. No saddle's anisotropy was checked. A migration volume can depend on the supercell's size, mostly in oxides and Ge. In r²SCAN a larger supercell changed 13 of 77 migration volumes by over 10% and 0.5 Å³, with a median of 19% among those. Ten of them were among the 32 in oxides, and two among the five in Ge.", "definitions": "Strain and stress are positive in tension. The conventional cell's a lies along x and its b in the plane of x and y, and tensors are listed as xx, yy, zz, yz, xz and xy. The elastic dipole is minus the formation energy's slope in the strain, with the atoms' chemical potentials fixed. The relaxation volume is that energy's slope in the pressure, where 1 Å³ is 6.24 meV/GPa. It's the crystal's change of volume at a fixed number of sites. An atom's listed neighbours are only its nearest, and may leave out bonds that are over about a tenth longer. A charged defect's values depend on where its electrons go, and have the Fermi level tied to the valence band's top unless they name the conduction band. Where a strain splits either edge, dipoles and slopes take its mean. The barrier is the saddle's energy over the lowest form's, which needn't lie beside it, and leaves out the defect's formation. The migration dipole is the saddle's less the mean over the lowest form's orientations, and a positive migration volume means that pressure raises the barrier. Under biaxial strain the crystal is a film on the named plane with a free face, and under uniaxial stress a bar along the named direction with free sides, both by linear elasticity. Slopes are for the printed orientation under each equivalent plane or direction. The series takes at each sign the one that lowers the energy most, as if the defect could turn, and does so for the form and the saddle separately, so it gives the easiest copy of this hop, which needn't be enough for long-range travel. The barrier's slopes hold only while a strain splits the lowest form's orientations by less than kT.", "notes": ["This charge needn't be the stable one at a given Fermi level."], "host_crystal": {"space_group": "F-43m", "a_b_c_Å": {"r²SCAN": [5.667, 5.667, 5.667], "HSE06": [5.701, 5.701, 5.701], "PBEsol": [5.634, 5.634, 5.634]}, "volume_per_atom_Å3": {"r²SCAN": 22.74, "HSE06": 23.16, "PBEsol": 22.35}, "bulk_modulus_GPa": {"r²SCAN": 65, "HSE06": 62, "PBEsol": 65}, "elastic_constants_in_r²SCAN_GPa": {"C11": 90, "C12": 53, "C44": 41}, "band_gap_eV": {"r²SCAN": 1.88, "HSE06": 2.34, "PBEsol": 1.24}, "gap_under_pressure_meV_per_GPa": {"r²SCAN": 65.6, "HSE06": 72.1, "PBEsol": 60.9}}, "lowest_form": {"charge": 3, "net_spin_μB": 3, "structure_in_r²SCAN": {"point_group_within_0.04_Å": "-43m", "in_words": "One W lies between the sites, with 6 Se at 2.73 to 2.74 Å and 4 Zn at 2.78 Å. The host's other largest moves are Zn by 0.33 Å, Zn by 0.33 Å, Zn by 0.33 Å and Zn by 0.33 Å. The largest moments, in μB, are 2.16 on W.", "nearest_atoms_Å": ["W 0.00 0.00 0.00", "Se 2.73 0.00 0.00", "Se 0.00 0.00 2.73", "Se 0.00 0.00 -2.74", "Se 0.00 -2.74 0.00", "Se -2.74 0.00 0.00", "Se 0.00 2.74 0.00", "Zn -1.61 -1.60 1.60", "Zn 1.60 1.61 1.60", "Zn 1.60 -1.60 -1.61", "Zn -1.61 1.60 -1.60"]}, "Bader_charges_and_volumes_in_r²SCAN": "W +1.12 e and 16.7 Å³; the perfect host's Se -0.84 e and 30.9 Å³; the perfect host's Zn +0.84 e and 14.6 Å³", "elastic_dipole_eV": {"r²SCAN": [10.8, 10.8, 10.8, 0.0, 0.0, 0.0], "HSE06": [10.0, 10.0, 10.0, 0.0, 0.0, 0.0], "PBEsol": [9.7, 9.7, 9.7, 0.0, 0.0, 0.0]}, "relaxation_volume_Å3": {"r²SCAN": 26.4, "HSE06": 25.9, "PBEsol": 23.9}, "relaxation_volume_with_the_Fermi_level_at_the_conduction_band_Å3": {"r²SCAN": 57.9, "HSE06": 60.5, "PBEsol": 53.2}}, "saddle": {"charge": 3, "net_spin_μB": 3, "structure_in_r²SCAN": {"point_group_within_0.04_Å": "m", "in_words": "One W lies between the sites, with 3 Se at 2.45 to 2.48 Å. One Zn lies between the sites, with 4 Se at 2.40 to 2.52 Å. A site of Zn, which in the perfect crystal has 4 neighbours at a mean 2.45 Å, is empty, with 4 Se at 2.43 to 2.64 Å from its middle. The host's other largest moves are Zn by 0.35 Å and Zn by 0.30 Å. The largest moments, in μB, are 2.43 on W.", "nearest_atoms_Å": ["Zn 0.23 -0.23 -2.02", "W -0.47 0.47 1.35", "Se 1.65 -1.65 -0.70", "Se -1.24 -1.71 2.14", "Se 1.71 1.24 2.14", "Se -1.29 1.29 -0.84", "Se 1.66 1.15 -3.56", "Se -1.15 -1.66 -3.56", "Zn 0.36 2.83 -2.30", "Zn -2.81 2.81 0.86"]}, "Bader_charges_and_volumes_in_r²SCAN": "W +1.11 e and 21.7 Å³; Zn +0.83 e and 13.3 Å³", "elastic_dipole_eV": {"r²SCAN": [16.0, 16.0, 15.8, 0.5, -0.5, -0.6], "HSE06": [15.5, 15.5, 15.3, 0.5, -0.5, -0.6], "PBEsol": [14.5, 14.5, 14.3, 0.4, -0.4, -0.5]}, "relaxation_volume_Å3": {"r²SCAN": 39.0, "HSE06": 39.7, "PBEsol": 35.5}, "relaxation_volume_with_the_Fermi_level_at_the_conduction_band_Å3": {"r²SCAN": 70.6, "HSE06": 74.4, "PBEsol": 64.8}}, "hop": {"largest_moves_between_its_ends": "W by (1.2, -1.4, -1.2) Å", "barrier_eV": {"r²SCAN": 1.38, "HSE06": 1.46, "PBEsol": 1.62}, "migration_dipole_eV": {"r²SCAN": [5.3, 5.3, 5.1, 0.5, -0.5, -0.6], "HSE06": [5.5, 5.5, 5.2, 0.5, -0.5, -0.6], "PBEsol": [4.8, 4.8, 4.5, 0.4, -0.4, -0.5]}, "migration_volume_Å3": {"r²SCAN": 12.7, "HSE06": 14.0, "PBEsol": 11.6}, "slopes_of_the_barrier": {"meV_per_%_of_biaxial_strain": {"(0 0 1)": {"r²SCAN": -46, "HSE06": -50, "PBEsol": -42}, "(0 1 0), (1 0 0)": {"r²SCAN": -41, "HSE06": -44, "PBEsol": -36}}, "meV_per_%_of_strain_under_uniaxial_stress": {"[1 1 0], [0 1 -1], [1 0 1]": {"r²SCAN": -16, "HSE06": -17, "PBEsol": -15}, "[1 -1 0]": {"r²SCAN": -30, "HSE06": -31, "PBEsol": -26}, "[1 0 -1], [0 1 1]": {"r²SCAN": -26, "HSE06": -28, "PBEsol": -23}}}, "classical_rates_with_an_assumed_prefactor_of_1e13_per_s": {"at_400_°C": {"log10_of_hops_per_s": {"r²SCAN": 2.6, "HSE06": 2.0, "PBEsol": 0.9}, "factor_at_1_GPa_of_pressure": {"r²SCAN": 0.25, "HSE06": 0.22, "PBEsol": 0.29}, "range_of_the_methods_in_decades": 1.8}}}, "agreement_of_the_methods": "Each of the defect's volumes and slopes has 3 methods. Of the 10 that aren't close to zero, they agree on every sign, and their range is a median 16% of the largest size.", "series_in_r²SCAN": {"hydrostatic_pressure": {"volume_change_%": [-1.5, 0.0, 1.5], "pressure_GPa": [1.01, 0.0, -0.94], "lowest_form": {"mean_distance_from_W_to_its_6_nearest_Se_Å": [2.726, 2.736, 2.745]}, "saddle": {"mean_distance_from_W_to_its_3_nearest_Se_Å": [2.453, 2.457, 2.461]}, "barrier_eV": [1.46, 1.383, 1.304]}, "biaxial_strain_on_(0 0 1)_unless_another_is_named": {"strain_%": [-2.0, -1.0, 0.0, 1.0, 2.0], "stress_GPa": [-1.73, -0.84, 0.0, 0.78, 1.52], "volume_change_per_unit_strain": 0.83, "lowest_form": {"mean_distance_from_W_to_its_6_nearest_Se_Å": [2.726, 2.731, 2.736, 2.741, 2.746]}, "saddle": {"plane": ["(0 1 0)", "(0 1 0)", null, "(0 0 1)", "(0 0 1)"], "mean_distance_from_W_to_its_3_nearest_Se_Å": [2.453, 2.455, 2.457, 2.459, 2.461]}, "barrier_eV": [1.446, 1.419, 1.383, 1.332, 1.272]}, "uniaxial_stress_along_[1 1 0]_unless_another_is_named": {"strain_%": [-1.0, 0.0, 1.0], "stress_GPa": [-0.83, 0.0, 0.8], "volume_change_per_unit_strain": 0.42, "lowest_form": {"mean_distance_from_W_to_its_6_nearest_Se_Å": [2.733, 2.736, 2.738]}, "saddle": {"direction": ["[0 1 -1]", null, "[1 -1 0]"], "mean_distance_from_W_to_its_3_nearest_Se_Å": [2.454, 2.457, 2.457]}, "barrier_eV": [1.397, 1.383, 1.351]}}, "run_times": ["r²SCAN relaxation and search for lower states of the perfect supercell, in the DFT code (256 atoms): 343 s on 32 vCPUs (Intel Xeon).", "r²SCAN relaxation and search for lower states, in the DFT code (257 atoms): 1,051 s on 32 vCPUs (Intel Xeon Platinum 8488C).", "r²SCAN relaxations and searches for lower states under strain of the perfect supercell, in the DFT code, 6 runs (256 atoms): 743 to 1,732 s each on 32 vCPUs (AMD EPYC 9755, Intel Xeon 6975P-C).", "r²SCAN relaxations and searches for lower states under strain, in the DFT code (257 atoms): 5,268 s on 32 vCPUs (Intel Xeon 6975P-C).", "r²SCAN saddle search and search for lower states, in the DFT code (257 atoms): 7,214 s on 32 vCPUs (AMD EPYC 9755).", "r²SCAN saddle searches and searches for lower states under strain, in the DFT code (257 atoms): 10,370 s on 32 vCPUs (AMD EPYC 9755).", "HSE06 relaxation and search for lower states of the perfect supercell, in the DFT code (256 atoms): 89 s on one H100.", "HSE06 relaxation and search for lower states, in the DFT code (257 atoms): 99 s on one H100.", "HSE06 saddle search and search for lower states, in the DFT code (257 atoms): 202 s on one H100.", "PBEsol relaxation and search for lower states of the perfect supercell, in the DFT code (256 atoms): 365 s on 32 vCPUs (AMD EPYC 9755).", "PBEsol relaxation and search for lower states, in the DFT code (257 atoms): 634 s on 32 vCPUs (AMD EPYC 9755).", "PBEsol saddle search and search for lower states, in the DFT code (257 atoms): 3,707 s on 32 vCPUs (AMD EPYC 9755)."]}